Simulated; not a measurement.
{"formula": "Ti6CoBi2", "space_group": "P-62m", "property": "magnetic ground state among collinear orders", "method": {"name": "r²SCAN", "program": "dft", "known_error": "On metals of V to Ni other than oxides and halides in our tests, it told rightly whether a magnet has a net moment or is an antiferromagnet in 82 of 96, made strong magnets' net moments 14% too large on average, and gave moments to 13 of 22 that have no magnetic order. Its competing phases and elements may have used any of our builds. Put on one zero, their energies agreed within 0.13 meV per atom in nine of ten, but about one magnetic run in fifty ended in another state."}, "notes": ["The moments are spins alone, and a site's is that within a sphere whose radius is about 0.4 of its atom's shortest bond.", "A label such as Ti1 counts that element's sites, in the structure's order.", "The values with spin–orbit coupling rest on a further run, with no atom moved and the spins started along c. All the others leave it out.", "r²SCAN puts the magnetic metals Cr, Fe and Co too low in energy beside many of their compounds, so one that has been made can seem unstable, most of all where that element is among its competing phases.", "Plain r²SCAN's moments in the antiferromagnetic metals that we tested were about right where the measured ones are large, but 1 to 2 μB too high where those are about 2 μB or less. Plain r²SCAN also gives moments, small or large, to many metals that have no magnetic order."], "caution": "Some of these results are doubtful; see the notes after them.", "values": {"magnetic_order": "antiferromagnetic", "kind_of_order_is_decided_in_this_method": true, "net_moment_μB_per_formula_unit": 0.0, "site_moments_μB": {"Ti1": [0.76, -0.76, 0.52, -0.52], "Co": [0.67, -0.67]}, "with_spin_orbit": {"sizes_of_spin_moments_μB": {"Ti": {"from": 0.0, "to": 0.78}, "Co": 0.66}}, "without_it_on_the_same_k_points": {"sizes_of_spin_moments_μB": {"Ti": {"from": 0.0, "to": 0.76}, "Co": 0.66}}, "list_of_orders": [{"order": "the ground state's order (spins opposed in all of the Ti1–Ti1 pairs at 3.46 Å and 2/3 at 4.01 Å)", "energy_meV_per_magnetic_atom": -16.5}, {"order": "spins opposed in all of the Ti1–Ti1 pairs at 3.46 Å and none at 4.01 Å (0.4 μB on Ti and 0.4 μB on Co)", "energy_meV_per_magnetic_atom": -3.6}, {"order": "spins opposed in half of the Ti1–Ti1 pairs at 3.46 Å and 2/3 at 4.01 Å (0.3 μB on Ti and 0.2 μB on Co)", "energy_meV_per_magnetic_atom": -0.2}, {"order": "no moments", "energy_meV_per_magnetic_atom": 0}]}, "structure": {"cell": {"a": 7.389, "c": 3.49}, "sites": [["Ti", "3f", 0.378, 0, 0], ["Ti", "3g", 0.7702, 0, 0.5], ["Co", "1a", 0, 0, 0], ["Bi", "2d", "1/3", "2/3", 0.5]], "relaxed_in": "r²SCAN", "starting_structure": "a calculated one from the Alexandria database"}, "ground_state": {"method": "r²SCAN", "program": "dft", "energy_above_hull_meV_per_atom": 35}, "notes_on_the_results": {"notes": ["By their coarse meshes of k-points, the list's energies can be several meV off.", "Spins are parallel out to 2.79 Å, and opposed in all of the Co–Co pairs at 3.49 Å and in all of the Ti1–Ti1 pairs at 3.49 Å.", "This is the lowest state found from seven collinear starts. The list's distances and energies, per magnetic atom, are from rougher runs with fewer k-points, on the structure relaxed from parallel spins. With the two compared states relaxed and with the full k-points, this state lies 19.2 meV per magnetic atom below the state without moments. The atoms that count as magnetic here are half of the Ti and all of the Co.", "In its magnetic order, a distortion strains the crystal by up to 0.3% and shifts atoms by up to 0.02 Å, which is averaged out in the structure that is given."]}}